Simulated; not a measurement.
{"formula": "CsNa2TeCl", "space_group": "Cmcm", "property": "electric field gradients and quadrupole couplings", "method": {"name": "r²SCAN+rVV10", "program": "dft", "known_error": "In our tests on 74 crystals, 83 quadrupole couplings of various elements lay typically 10% from the measured ones, and within 25% four times in five, though small ones can be far off."}, "notes": ["The gradients are for atoms at rest. Vzz is the tensor's principal value of largest size. A coupling is the size of eQVzz/h, for the isotope's tabulated quadrupole moment Q (Stone, IAEA, INDC(NDS)-0833, 2021).", "Spin–orbit coupling is left out, which can move the gradients at and beside Te. In our tests it moved some heavy elements' by next to nothing, and Bi's in Bi₂Se₃ by over half.", "The remaining notes are on the crystal's structure and ground state.", "The gap in r²SCAN+rVV10 is typically 20 to 30% too narrow, by our tests.", "With spin–orbit coupling a gap in r²SCAN+rVV10 is usually too narrow, so it needn't be nearer the real one than the gap without."], "caution": "Some of these results are doubtful; see the notes after them.", "structure": {"cell": {"a": 5.022, "b": 14.948, "c": 8.919}, "sites": [["Cs", "4c", 0, 0.4472, 0.25], ["Na", "8f", 0, 0.1743, 0.0593], ["Te", "4c", 0, 0.7251, 0.25], ["Cl", "4a", 0, 0, 0]], "relaxed_in": "r²SCAN+rVV10", "starting_structure": "a calculated one from the Alexandria database"}, "values": {"sites": {"Cs": {"Vzz_1e21_V_per_m2": -5.87, "asymmetry": 0.27, "isotope": "133Cs", "quadrupole_coupling_size_MHz": 0.487, "highest_NQR_line_MHz": 0.103}, "Na": {"Vzz_1e21_V_per_m2": -0.12, "asymmetry": 0.54, "isotope": "23Na", "quadrupole_coupling_size_MHz": 0.302, "highest_NQR_line_MHz": 0.158}, "Te": {"Vzz_1e21_V_per_m2": -5.6, "asymmetry": 0.87}, "Cl": {"Vzz_1e21_V_per_m2": 2.04, "asymmetry": 0.44, "Vzz_axis": "towards a neighbouring Na", "isotope": "35Cl", "quadrupole_coupling_size_MHz": 4.03, "highest_NQR_line_MHz": 2.08}}}, "ground_state": {"method": "r²SCAN+rVV10", "program": "dft", "energy_above_hull_meV_per_atom": 13, "magnetic_order": "none"}, "notes_on_the_results": {"notes": ["By Löwdin's projections, Cl's p orbital along the axis of Vzz holds 1.88 electrons, and the two across it 1.85 each on average. These counts move charge from anions to cations, so they compare only between sites with like neighbours, and to about 0.03 electron. In our tests an imbalance of under 0.2 electron followed the gradient poorly.", "Where the asymmetry is near 1, Vzz's sign and axis say little."]}, "run_times": {"this_property": ["r²SCAN+rVV10 single point with electric field gradients (10 atoms, 120 k-points): 21 s on 4 vCPUs (Intel Xeon).", "r²SCAN+rVV10 single point (10 atoms, 120 k-points): 31 s on 4 vCPUs (Intel Xeon).", "Together these used 3.5 vCPU-minutes."]}}